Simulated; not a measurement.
{"formula": "La12Fe6Ge", "space_group": "Im-3", "property": "Bader charges", "method": {"name": "r²SCAN, with Bader's analysis of the density", "program": "our DFT code", "known_error": "In our tests on over 100 crystals, our DFT code's and VASP's mean charges of an element differed by 0.01 e in the median, and by about 0.3 e at most, in perchlorates, where our DFT code's match a calculation with all the electrons."}, "notes": ["Sites are numbered by element in the order of the structure's list, and are given only where an element's atoms differ by 0.05 e or more.", "A range is over the atoms of one site, which the magnetic order or its distortion makes unlike.", "A Bader charge is not an oxidation state: in a salt it's usually smaller, and in an alloy it also counts how the atoms share the space.", "Our own script averages the atoms' charges, and gives any maximum of the density on a bond between two like atoms of a non-metal or metalloid to those atoms.", "Electrons between the atoms, as in an electride, count as an atom's unless the density has a maximum there.", "The remaining notes are on the crystal's structure and ground state.", "r²SCAN puts the magnetic metals Cr, Fe and Co too low in energy beside many of their compounds, so one that has been made can seem unstable, most of all where that element is among its competing phases.", "A non-collinear magnetic order, of which none was calculated, may be lower.", "r²SCAN can give a metal moments that are too large, or that the real one lacks, and can choose the wrong order."], "caution": "The crystal's structure or ground state is in some doubt; see the notes after the results.", "values": {"mean_charges_e": {"La": 0.77, "Fe": -1.21, "Ge": -1.93}, "charges_of_unlike_sites_e": {"La": {"from": 0.65, "to": 0.83}, "Fe": {"from": -1.24, "to": -1.19}}, "mean_basin_volumes_Å3": {"La": 29.1, "Fe": 24.1, "Ge": 41.4}}, "structure": {"cell": {"a": 10.233}, "sites": [["La", "24g", 0, 0.1936, 0.2962], ["Fe", "12e", 0.1084, 0, 0.5], ["Ge", "2a", 0, 0, 0]], "relaxed_in": "r²SCAN", "starting_structure": "a guess, made by putting other elements into a known structure and scaling its cell"}, "ground_state": {"method": "r²SCAN", "program": "our DFT code", "energy_above_hull_meV_per_atom": 191, "magnetic_order": "antiferromagnetic"}, "notes_on_the_results": {"notes": ["The remaining notes are on the crystal's structure and ground state.", "In its magnetic order, a distortion strains the crystal by up to 1.9% and shifts atoms by up to 0.10 Å, which is averaged out in the structure that is given."]}, "run_times": {"this_property": ["Our DFT code, r²SCAN single point with Bader charges (38 atoms, 108 k-points, spin-polarised): 16 min on 16 vCPUs (Intel Xeon)."]}}